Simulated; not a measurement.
{"formula": "Y2Ni2Al", "space_group": "Immm", "property": "optical response and colour of a metal", "method": {"name": "r²SCAN", "program": "dft", "known_error": "In our tests on 21 metals, its reflectance near 633 nm missed the measured one by 4 percentage points in the median, but by 19 to 28 in copper, TiN and AuAl₂, and in an earlier test by 38 in VN."}, "notes": ["The spectrum is that of independent particles, without local fields or spin–orbit coupling. The free electrons' damping isn't calculated, but taken as 0.1 eV. The transitions between bands are smeared by 0.1 eV, and their lifetimes, which would smooth peaks and dips, are left out.", "A reflectance is a flat surface's at normal incidence, and the colour is that of its mirror reflection in daylight. They and ε are means over polarisations. The film is free-standing and has that mean ε, and the sunlight is AM1.5G. The sphere is far smaller than the wavelength, and a value for a range is a mean over photon energy.", "The lowest plasmon is taken as the first energy at which ε₁ rises through zero with an ε₂ under 2, or under 5 if that zero is sharp. The strongest peak of energy loss can lie far higher. Over 8 eV ε₁ often grazes zero, so the plasmon can be many eV wide, and another zero could have counted. Its energy hasn't been tested against measurement."], "caution": "The crystal's structure or ground state is in some doubt; see the notes after the results.", "structure": {"cell": {"a": 4.163, "b": 5.379, "c": 8.345}, "sites": [["Y", "4i", 0, 0, 0.298], ["Ni", "4g", 0, 0.2661, 0], ["Al", "2b", 0, 0.5, 0.5]], "relaxed_in": "r²SCAN", "starting_structure": "a calculated one from the Materials Project"}, "values": {"unscreened_plasma_energy_of_free_electrons_eV": 3.91, "least_unscreened_plasma_energy_over_polarisations_eV": 2.73, "polarisation_of_plasmon_and_onset": "along a", "lowest_plasmon_eV": 13.96, "interband_onset_eV": null, "reflectance_percent": {"450 nm": 54, "550 nm": 55, "633 nm": 55, "650 nm": 56}, "permittivity_at_633_nm": {"ε1": -3.0, "ε2": 18}, "interband_ε2": {"0.5 eV": 67, "0.75 eV": 44, "1 eV": 37, "1.25 eV": 27, "1.5 eV": 21, "2 eV": 18, "3 eV": 10, "5 eV": 5.2}, "plasmonic_quality_−ε1/ε2_at_633_nm": 0.16, "colour_CIELAB": {"L*": 79, "a*": 0, "b*": 1, "C*": 1}, "sunlight_absorbed_by_an_opaque_piece_percent": 39, "daylight_through_a_10_nm_film_percent": 27, "width_of_hyperbolic_range_eV": 0.0, "absorption_of_a_small_sphere_in_water_um2_per_um3": {"400 to 700 nm": 20, "700 to 1350 nm": 5.6}, "mean_interband_ε2_from_800_to_2500_nm": 37}, "ground_state": {"method": "r²SCAN", "program": "dft", "energy_above_hull_meV_per_atom": 0, "magnetic_order": "none"}, "notes_on_the_results": {"notes": ["The free electrons' plasma energy is 3.91 eV (4.9 along a, 2.7 along b and 3.8 along c). The plasmon is given for light polarised along a, where the crystal conducts best. With the transitions between bands, the lowest plasmon lies at 13.96 eV, where that polarisation's ε₁ rises through zero and ε₂, with the free electrons' part, is 0.58.", "For light polarised along a, the ε₂ of the transitions between bands is already over 1 at 0.3 eV, the lowest energy that is looked at, so no onset is given. A clear window, in which it stays under 1 just above the plasmon, is looked for only where the plasmon lies under 5 eV.", "At 633 nm, by axis, ε is −4.4 + 10i along a, −4.3 + 30i along b and −0.12 + 15i along c. Depending on the polarisation, it reflects 54% along a, 63% along b and 49% along c, a contrast of 13 points by the unrounded values.", "The absorption of a small sphere of it in water has no strong, clear peak between 0.5 and 5 eV, but rises to 83 μm² per μm³ by 5 eV. The sphere's plasmon needs ε₁ near −3.5 and a small ε₂.", "From 0.96 eV to 1.85 eV, ε₁ is negative for one polarisation and positive for another, and that is the widest of several such stretches. But to count as hyperbolic it has to be larger in size than ε₂ in both, and no such range is 0.05 eV wide. Within that stretch it comes nearest at 1.76 eV, where ε is −8.2 + 12i along a, 2.1 + 28i along b and −2.3 + 17i along c.", "The remaining notes are on the crystal's structure and ground state.", "Learned potentials relaxed some other structures of this formula and put them higher, and DFT didn't calculate them, so one may still be lower."]}, "run_times": {"this_property": ["r²SCAN single point with independent-particle optics (5 atoms, 768 k-points, 48 empty bands, k·p interpolation between the k-points): 20 min on 4 vCPUs (AMD EPYC)."]}}